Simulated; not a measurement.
{"material": "amorphous Sb₈Te₈₂Se₁₀", "nominal_atomic_percent": {"Sb": 8.0, "Se": 10.0, "Te": 82.0}, "how_its_cells_were_made": "A learned potential (a NEP) cooled 6 melts of about 100 atoms (starting temperature 1200 K) at 0.7 to 2.1 K/ps, under 0.3 GPa, and another, PET-MAD, annealed them. VASP, in r²SCAN+rVV10 without spin, then relaxed each glass's atoms and volume at 0 K. The melts were cooled under a load, which was chosen to bring six trial glasses near their measured densities. So fast a quench leaves more disorder than a real glass has, and the composition may really crystallise or unmix.", "cells": 6, "density": {"method": "The volume that VASP's r²SCAN+rVV10 gave after the learned potential's quench.", "known_error": "It was about 4% under the measured density in 32 chalcogenide glasses and films.", "g_per_cm3": 5.71}, "thermal_conductivity": {"method": "Calculated by the harmonic theory of Allen and Feldman, in r²SCAN+rVV10 without spin, by our plane-wave PAW DFT code. That relaxed each cell's atoms again at its volume, to 0.003 eV/Å, and found its force constants by perturbation theory, at 300 eV and Γ. They were interpolated to 4×4×4 wavevectors, with the long-ranged forces of the Born charges. Those forces are left out in cells 1, 2, 5 and 6, and the levels there are smeared by 0.05 eV. A mode's diffusivity sums its couplings to the others by the heat flux, and we gave that sum's delta function a Gaussian's standard deviation of 0.25 to 0.26 meV, which is four spacings of the lower half of the modes. The modes have Bose–Einstein statistics, and the structure is frozen at every temperature. Anharmonicity, the long free paths of sound waves, any electrons' heat and a film's interfaces are left out.", "known_error": "It usually reads low, and it failed its check on changes. For about 35 chalcogenide glasses and films at room temperature, it gave a median of about 0.75 of the measured value, and 0.6 to 1.15 for eight in ten. Most bulk selenides read about 0.7, as did Ge₂Sb₂Te₅, the best-measured film, while one laboratory's films and two Te-rich glasses mostly read high. It followed the changes among bulk Ge–Ga–Se glasses, but among like tellurides it did worse than assuming none. Other temperatures are unchecked, and many such glasses soften or crystallise below 600 K.", "numerical_tests": "In tests on about ten chalcogenide cells, another k-point moved the value at 300 K by up to 4%, and the recommended 500 eV by about 1% at most. Leaving out the Born charges' forces lowered it by 2 to 6%. VASP's force constants, with our own sum, gave 7% more in one cell. Twice the atoms moved GeSe₂'s by −1 ± 3%.", "cautions": ["Some of these results are doubtful; see the notes after them."], "at_300_k_w_per_m_k": 0.15, "its_standard_error_over_the_cells": 0.002, "by_cell_at_300_k_w_per_m_k": {"1": 0.144, "2": 0.152, "3": 0.147, "4": 0.155, "5": 0.157, "6": 0.146}, "thermal_diffusivity_at_300_k_mm2_per_s": 0.131, "by_temperature_w_per_m_k": {"100 K": 0.142, "150 K": 0.147, "200 K": 0.149, "250 K": 0.15, "300 K": 0.15, "400 K": 0.15, "500 K": 0.151, "600 K": 0.151}, "notes_on_the_results": {"cautions": ["In cells 2, 5 and 6, some interpolated modes away from Γ are imaginary, and are left out.", "Cell 3: It had an imaginary mode of 6.7 cm⁻¹ at Γ, and was pushed along that and relaxed again.", "Cell 6: Its response to a field was very uneven, or off by over 10% by the program's estimate, so it was run again without the field."]}}, "minimum_thermal_conductivity": {"method": "Cahill and Pohl's formula, for comparison, with the speeds of sound from Voigt's averages of VASP's r²SCAN+rVV10 elastic constants. For those a learned potential proposed how the ions follow a strain.", "known_error": "It reads high. For about 35 chalcogenides, the value at 300 K was a median 1.3 times the measured one, and 1.1 to 2.1 for eight in ten. Such cells' Young's moduli average about 14% under the measured ones, so the speeds are probably a little low.", "longitudinal_and_transverse_speeds_km_per_s": [2.16, 1.15], "at_300_k_w_per_m_k": 0.23, "at_high_temperature_w_per_m_k": 0.23}, "thermodynamics": {"method": "Our harmonic sums over the same r²SCAN+rVV10 modes of our DFT code, at constant volume.", "known_error": "They weren't checked against measurements. They leave out anharmonicity, expansion, the glass transition and the configurational entropy.", "heat_capacity_j_per_g_k": {"100 K": 0.174, "150 K": 0.189, "200 K": 0.195, "250 K": 0.198, "300 K": 0.2, "400 K": 0.202, "500 K": 0.202, "600 K": 0.203}, "vibrational_entropy_at_300_k_j_per_k_and_mole_of_atoms": 51.4, "zero_point_energy_mev_per_atom": 16.5}, "vibrations": {"method": "Our sums over the same harmonic r²SCAN+rVV10 modes and Allen–Feldman diffusivities of our DFT code, with the cells pooled. A participation ratio is 1 where all atoms share a mode's energy equally.", "known_error": "They weren't checked against measurements. In four cells of various glasses, VASP's wavenumbers agreed within about 5 cm⁻¹ (root mean square). So small a cell describes the lowest band poorly, and overstates a localised mode's participation ratio.", "columns": ["per cent of the modes", "their mean diffusivity in mm²/s", "per cent of the conductivity at 300 K", "their mean participation ratio at Γ", "per cent of the infrared intensity at Γ, by the Born charges of cells 3 and 4"], "by_wavenumber_per_cm": {"0 to 20": [4.5, 0.461, 16.0, 0.44, 1.7], "20 to 40": [14.3, 0.26, 28.8, 0.51, 7.7], "40 to 60": [16.9, 0.18, 23.6, 0.5, 12.3], "60 to 80": [16.1, 0.125, 15.5, 0.43, 16.7], "80 to 100": [11.5, 0.079, 6.9, 0.29, 12.5], "100 to 120": [7.2, 0.052, 2.8, 0.18, 14.9], "120 to 140": [7.7, 0.042, 2.4, 0.18, 12.5], "140 to 160": [10.1, 0.039, 2.9, 0.2, 9.2], "160 to 180": [7.6, 0.017, 0.9, 0.1, 6.3], "180 to 200": [2.2, 0.004, 0.1, 0.04, 3.5], "200 to 220": [1.7, 0.003, 0.0, 0.03, 2.7], "220 to 240": [0.1, 0.0, 0.0, 0.02, 0.1], "240 to 260": [0.1, 0.0, 0.0, 0.02, 0.0]}}, "notes_on_the_results": {"remarks": ["2 of the 6 melts showed Bragg peaks at first, and ended amorphous only when cooled again, faster."]}, "run_times": ["r²SCAN+rVV10 relaxation, perturbation theory and Allen–Feldman sums in our DFT code, 4 runs (100 atoms): 3,180 to 4,684 s each on 16 vCPUs (AMD EPYC, Intel Xeon).", "r²SCAN+rVV10 relaxation, perturbation theory with a field and Allen–Feldman sums in our DFT code, 3 runs (100 atoms): 3,604 to 6,862 s each on 16 vCPUs (AMD EPYC)."]}